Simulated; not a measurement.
{"formula": "CsAuSe3", "space_group": "C2/c", "property": "orbital make-up of the electronic states", "method": {"name": "r²SCAN+rVV10, with Löwdin's projections of the states", "program": "our DFT code", "known_error": "In our tests on 61 crystals, our DFT code and VASP agreed within 0.05 eV on a centre and 1 point on a share nine times in ten, but another choice of orbitals often changes a share by 10 to 60% of itself, and typically moves a centre by 0.1 eV, or by 0.3 for an early metal's d and 0.7 for a metal's p."}, "notes": ["Our DFT code projects the states on free atoms' orbitals, made orthogonal by Löwdin's method, and our own script averages over energy, so counts and shares are approximate.", "A shell's centre is the mean energy of the middle 80% of its filled states, over all its element's atoms, and its marks are the means around their 10% and 90% points. Its count includes its share of the bonds, so a formally empty shell has one too.", "Energies are from the valence-band top, and states are counted down to −12 eV, or −17 for Cs 5p and Se 4p. A shell may have gaps between its marks, so its centre is a mean and needn't be a level. Weight in a distant band can pull a mark far out, and the centre too.", "The shares of the highest filled and the lowest empty state are means over any states that are degenerate with them. Those within 0.3 eV can differ, since a flatter band nearby can outweigh that state.", "The rest of the states lies in shells that aren't named, such as most elements' outer s, or in no orbital, as between the atoms. Most metals' empty p shells aren't projected on, so their neighbours' counts and shares take in part of that weight.", "The empty d shell of Cs isn't projected on, so the other atoms' shares take in part of that weight.", "These states are calculated without spin–orbit coupling, which would split Au 5d, Cs 5p and Se 4p.", "The remaining notes are on the crystal's structure and ground state.", "The gap in r²SCAN+rVV10 is typically 20 to 30% too narrow, by our tests."], "structure": {"cell": {"a": 6.519, "b": 13.524, "c": 7.576, "beta": 111.72}, "sites": [["Cs", "4e", 0, 0.1518, 0.25], ["Au", "4e", 0, 0.4259, 0.25], ["Se", "4e", 0, 0.8035, 0.25], ["Se", "8f", 0.2181, 0.4133, 0.0526]], "relaxed_in": "r²SCAN+rVV10", "starting_structure": "a measured one from the Crystallography Open Database"}, "values": {"filled_shells": {"Cs 5p": {"electrons_per_atom": 6.0, "centre_eV": -8.29, "lower_mark_eV": -8.4, "upper_mark_eV": -8.0}, "Au 5d": {"electrons_per_atom": 9.6, "centre_eV": -3.37, "lower_mark_eV": -5.0, "upper_mark_eV": -2.0}, "Se 4p": {"electrons_per_atom": 4.4, "centre_eV": -2.77, "lower_mark_eV": -6.1, "upper_mark_eV": -0.6}}, "shares_within_0.3_eV_of_the_valence_band_top_percent": {"Se 4p": 79, "Au 5d": 9, "the rest": 12}, "shares_within_0.3_eV_of_the_conduction_band_bottom_percent": {"Se 4p": 73, "Au 5d": 6, "the rest": 21}, "shares_of_the_highest_filled_state_percent": {"Se 4p": 78, "Au 5d": 12, "the rest": 11}, "shares_of_the_lowest_empty_state_percent": {"Se 4p": 66, "Au 5d": 8, "the rest": 26}}, "ground_state": {"method": "r²SCAN+rVV10", "program": "our DFT code", "energy_above_hull_meV_per_atom": 7, "magnetic_order": "none"}, "notes_on_the_results": {"notes": ["The highest energy at which Cs 5p holds most of the states is −8.16 eV, and the next band begins 2.15 eV above that."]}, "run_times": {"this_property": ["Our DFT code, r²SCAN+rVV10 single point with density of states (10 atoms, 100 k-points, 800-point k-mesh for the density of states): 34 s on 16 vCPUs (AMD EPYC)."]}}